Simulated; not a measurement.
{"molecule": "Zr(OH)3", "what": "How trihydroxozirconium ionises, takes up an electron and breaks into ions, in the gas", "formula": "H3O3Zr", "ligands": {"OH": "hydroxo"}, "about": "Each species is calculated as one molecule in vacuum, in its lowest form found. Molecules are chosen to fill series, and some have never been made.", "series": ["The ions of M(OH)3, in the gas", "The ions of Zr(OH)2X, in the gas", "The ions of ZrX3, in the gas", "The ions of ZrF₃₋ₙ(OH)ₙ, in the gas", "The ions of ZrCl₃₋ₙ(OH)ₙ, in the gas", "The ions of Zr(NMe2)₃₋ₙ(OH)ₙ, in the gas", "The ions of Zr(OH)ₙ, in the gas", "Ions by the loss of OH from M(OH)3, in the gas", "Ions by the loss of OH from Zr(OH)2X, in the gas", "Ions by the loss of X from Zr(OH)2X, in the gas", "Ions by the loss of X from ZrX3, in the gas", "Ions by the loss of OH from ZrF₃₋ₙ(OH)ₙ, in the gas", "Ions by the loss of OH from ZrCl₃₋ₙ(OH)ₙ, in the gas", "Ions by the loss of OH from Zr(NMe2)₃₋ₙ(OH)ₙ, in the gas", "Ions by the loss of OH from Zr(OH)ₙ, in the gas"], "method": {"program": "PySCF 2.15.1, with density fitting. Our own code converges most of its orbitals, by direct minimisation, moves the atoms, and does some of its sums in a faster order.", "structures": "Relaxed in ωB97X-D3(BJ) and def2-TZVP (def2-SVP on C and H past 12 atoms), with core potentials beyond Kr, and with diffuse s and p functions for an anion. Differences of its forces gave the harmonic vibrations. Hirshfeld's charges and spins rest on spherical, spin-restricted Hartree–Fock atoms in their ground configurations, with fractional fillings.", "search": "A neutral's shapes, conformers and spins were searched with the learned potential OrbMol-v2, and then with DFT. Each ion was relaxed in its likely spins, first in def2-SVP, from the neutral's structure, from forms that the potential proposed and, with up to 8 atoms, from stretched and bent ones. It's the lowest form that any start reached, even if its bonds changed. Other isomers weren't searched for, and may lie lower.", "energies": "Differences of single points on those structures, with all electrons and scalar relativity (X2C), in x2c-TZVPPall with diffuse s, p and d functions (on H, x2c-TZVPall with a diffuse s). Each electronic state is the lowest found in ωB97X-D3(BJ), and the other methods start from it. Open shells are unrestricted, and so is a singlet where that was found to lower it. The main method is ωB97M-V, whose VV10 term is added after convergence, and B2GP-PLYP is a double hybrid. Each species has the spin that is lowest in ωB97M-V, unless all three other functionals put another lower. PBE0, and r²SCAN more so, tend to spread a hole or an extra electron too widely, which makes such ions too stable. An anion counts only if it holds its electron, in ωB97M-V and at its own structure, since the energy of one that doesn't depends on the basis.", "CCSD(T)": "On BHandHLYP's determinant of the same state, in x2c-QZVPPall with diffuse s to f functions (on H, x2c-TZVPPall with diffuse s and p). The empty orbitals are cut to the natural ones with fillings over about 10⁻⁴, and MP2 adds the rest. The valence is correlated, with the outer core of groups 1 to 12 and the filled d shell of groups 13 and 14. It isn't extrapolated to a complete basis.", "shared_terms": "Every method's value includes the same spin–orbit shift, from two-component X2C with Boettger's screening, in a split-valence basis, with 30% exact and 70% non-collinear Slater exchange, whose spin part is scaled where a transition metal's spin would otherwise change. In tests that scaling itself lowered a state by up to 0.14 eV (2% of an ionisation energy), and which states had it isn't recorded. The shift can also miss much of a degenerate level's lowering, which matters most in small radicals of heavy metals. Adiabatic values and thresholds are for 0 K, with the same unscaled zero-point energies. Vertical ones have none. An affinity is positive where the anion lies below the neutral.", "neutrals_whose_search_was_refined_in_PBE0-D3(BJ)_in_dft": ["Zr(OH)3", "Zr(OH)2", "OH"]}, "checks_against_measurements": ["On 24 measured vertical ionisation energies of transition metals' compounds (d⁰ and d¹⁰ halides and oxides, metallocenes and two carbonyls), ωB97M-V is off by a mean of 0.22 eV (2.3%), which passes the limit of 5% that was set beforehand, as do its trends. It had no case like this one, so this counts as unchecked.", "On 23 measured adiabatic ionisation energies of transition metals' compounds (small oxides, carbonyls, Cp compounds and three monofluorides), ωB97M-V is off by a mean of 0.22 eV (2.9%), which passes the limit of 5% that was set beforehand, as do its trends. It had no case like this one, so this counts as unchecked.", "On 36 measured adiabatic electron affinities of transition metals' compounds (mostly oxides and carbonyls, with only two halides), ωB97M-V is off by a mean of 0.20 eV (9.8%), which passes the limit of 12% that was set beforehand, as do its trends. It had no case like this one, so this counts as unchecked.", "On 14 measured vertical detachment energies (two thirds of them of metal halides' closed-shell anions), ωB97M-V is off by a mean of 0.13 eV (2.7%), but that is too few to judge. It gave no value for 1 more. Its mean signed error is -2.0%, and its largest is 0.22 eV. Its differences between related molecules are 17% off, and 5 of the 5 that are clearly not zero have the right sign. The other methods' mean errors are PBE0-D3(BJ) 11.1% on 14, r²SCAN-D4 15.0% on 14, B2GP-PLYP-D3(BJ) 5.4% on 14, CCSD(T) 1.2% on 14.", "On 16 measured thresholds of dissociative ionisation (of halomethanes, three hydrides and three carbonyls), ωB97M-V is off by a mean of 0.25 eV (2.1%), which passes the limit of 3% that was set beforehand, as do its trends. It had no case like this one, so this counts as unchecked.", "Vertical affinities and the other thresholds have no check of their own."], "check_of_the_search": "120 of these molecules, of up to 25 atoms, were drawn at random and calculated again from other starts, with twice the search. Of 63 main-group ones, 59 kept their ionisation energies and adiabatic affinity within 0.05 eV (about 0.5% of an ionisation energy), and in 1 a value changed by over 0.2 eV or only one search found the ion. Of 57 with a transition metal, 54 kept their ionisation energies and adiabatic affinity within 0.05 eV (about 0.5% of an ionisation energy), and in none a value changed by over 0.2 eV or only one search found the ion.", "check_in_a_second_code": "Psi4 1.11 repeated ωB97M-V's single points for 56 small molecules drawn at random, from its own first guess and with no search for the electronic state. Of 99 adiabatic ionisation energies and affinities, 88 agree within 0.02 eV (about 0.2% of an ionisation energy, or 1% of an affinity), and 9 differ by over 0.1 eV. In 8 of those Psi4's total energies are the higher, as they would be if it stopped in a higher state. The median difference is 0.3 meV. ", "doubts": ["Some of these results are doubtful; see the notes after them."], "ionisation": {"vertical_ionisation_energy": {"eV": {"ωB97M-V": 6.5, "PBE0-D3(BJ)": 6.56, "r²SCAN-D4": 6.54, "B2GP-PLYP-D3(BJ)": 6.52, "CCSD(T)": 6.56}, "agreement": "They agree on its sign, and span 0.06 eV (1% of ωB97M-V's).", "of_which_eV": {"spin–orbit": 0.0}}, "adiabatic_ionisation_energy": {"eV": {"ωB97M-V": 6.32, "PBE0-D3(BJ)": 6.33, "r²SCAN-D4": 6.33, "B2GP-PLYP-D3(BJ)": 6.35, "CCSD(T)": 6.4}, "agreement": "They agree on its sign, and span 0.08 eV (1% of ωB97M-V's).", "of_which_eV": {"zero-point": 0.05, "spin–orbit": 0.0}}, "the_ion's_relaxation_from_the_neutral's_structure_in_ωB97M-V_eV": -0.23, "the_orbital_that_is_emptied_in_ωB97M-V": {"percent_on": {"Zr 4d": 62, "Zr 5s": 34}, "rms_radius_Å": 1.6, "without_that_electron_it_is_a": "singlet"}}, "attachment": {"vertical_electron_affinity": {"eV": {"ωB97M-V": 0.09, "PBE0-D3(BJ)": 0.06, "r²SCAN-D4": 0.01, "B2GP-PLYP-D3(BJ)": 0.19, "CCSD(T)": 0.29}, "agreement": "They leave its sign open, as one is within 0.05 eV of zero, and span 0.28 eV (311% of ωB97M-V's).", "of_which_eV": {"spin–orbit": 0.0}}, "adiabatic_electron_affinity": {"eV": {"ωB97M-V": 0.22, "PBE0-D3(BJ)": 0.21, "r²SCAN-D4": 0.18, "B2GP-PLYP-D3(BJ)": 0.28, "CCSD(T)": 0.38}, "agreement": "They agree on its sign, and span 0.20 eV (91% of ωB97M-V's).", "of_which_eV": {"zero-point": 0.06, "spin–orbit": 0.0}}, "anion's_vertical_detachment_energy": {"eV": {"ωB97M-V": 0.74, "PBE0-D3(BJ)": 0.68, "r²SCAN-D4": 0.61, "B2GP-PLYP-D3(BJ)": 0.79, "CCSD(T)": 0.89}, "agreement": "They agree on its sign, and span 0.28 eV (38% of ωB97M-V's).", "of_which_eV": {"spin–orbit": 0.0}}, "the_ion's_relaxation_from_the_neutral's_structure_in_ωB97M-V_eV": -0.07, "the_extra_electron's_orbital_in_the_relaxed_anion_in_ωB97M-V": {"percent_on": {"Zr 5s": 47, "Zr 4d": 40, "beyond the free atoms' filled and partly filled shells": 8}, "rms_radius_Å": 2.4, "without_that_electron_it_is_a": "doublet"}}, "breaking": {"a_threshold_is": "The least energy that an electron has to bring, for two parts at rest in their lowest forms. An ion can appear later than that, since no barrier or rate of breaking is calculated, and attachment happens only at the molecule's resonances, which aren't calculated either. A negative threshold means that the step gives out energy. To break a bond into neutrals or an ion pair, an electron usually has to excite the molecule first, which can take several eV more than the energy given. Only the breaks that are listed were calculated, and another, such as one within a ligand or the loss of H2 or HX, may need less.", "breaks": [{"parts": [{"species": "Zr(OH)2", "name": "dihydroxozirconium", "spins": {"Zr(OH)2": "triplet", "Zr(OH)2⁺": "doublet", "Zr(OH)2⁻": "doublet"}, "in_ωB97M-V_eV": {"adiabatic ionisation energy": 6.05, "adiabatic electron affinity": 0.65}}, {"species": "OH", "name": "hydroxyl radical", "spins": {"OH": "doublet", "OH⁺": "triplet", "OH⁻": "singlet"}, "in_ωB97M-V_eV": {"adiabatic ionisation energy": 12.98, "adiabatic electron affinity": 1.7}}], "thresholds": [{"bond dissociation energy at 0 K": "Zr(OH)3 → Zr(OH)2 + OH", "eV": {"ωB97M-V": 5.75, "PBE0-D3(BJ)": 5.55, "r²SCAN-D4": 5.58, "B2GP-PLYP-D3(BJ)": 5.75, "CCSD(T)": 5.79}, "agreement": "They agree on its sign, and span 0.24 eV (4% of ωB97M-V's).", "of_which_eV": {"zero-point": -0.09, "spin–orbit": -0.01}}, {"dissociative ionisation": "e⁻ + Zr(OH)3 → Zr(OH)2⁺ + OH + 2 e⁻", "eV": {"ωB97M-V": 11.79, "PBE0-D3(BJ)": 11.67, "r²SCAN-D4": 11.69, "B2GP-PLYP-D3(BJ)": 11.87, "CCSD(T)": 11.94}, "agreement": "They agree on its sign, and span 0.27 eV (2% of ωB97M-V's).", "of_which_eV": {"zero-point": -0.07, "spin–orbit": 0.0}, "dissociation_energy_of_Zr(OH)3⁺_into_these_in_ωB97M-V_eV": 5.47}, {"dissociative ionisation": "e⁻ + Zr(OH)3 → Zr(OH)2 + OH⁺ + 2 e⁻", "eV": {"ωB97M-V": 18.72, "PBE0-D3(BJ)": 18.51, "r²SCAN-D4": 18.58, "B2GP-PLYP-D3(BJ)": 18.68, "CCSD(T)": 18.71}, "agreement": "They agree on its sign, and span 0.21 eV (1% of ωB97M-V's).", "of_which_eV": {"zero-point": -0.13, "spin–orbit": -0.01}, "dissociation_energy_of_Zr(OH)3⁺_into_these_in_ωB97M-V_eV": 12.4}, {"dissociative attachment": "e⁻ + Zr(OH)3 → Zr(OH)2⁻ + OH", "eV": {"ωB97M-V": 5.09, "PBE0-D3(BJ)": 5.1, "r²SCAN-D4": 5.17, "B2GP-PLYP-D3(BJ)": 5.16, "CCSD(T)": 5.06}, "agreement": "They agree on its sign, and span 0.11 eV (2% of ωB97M-V's).", "of_which_eV": {"zero-point": -0.13, "spin–orbit": -0.01}, "dissociation_energy_of_Zr(OH)3⁻_into_these_in_ωB97M-V_eV": 5.32}, {"dissociative attachment": "e⁻ + Zr(OH)3 → Zr(OH)2 + OH⁻", "eV": {"ωB97M-V": 4.04, "PBE0-D3(BJ)": 3.97, "r²SCAN-D4": 3.97, "B2GP-PLYP-D3(BJ)": 4.01, "CCSD(T)": 4.01}, "agreement": "They agree on its sign, and span 0.07 eV (2% of ωB97M-V's).", "of_which_eV": {"zero-point": -0.09, "spin–orbit": -0.01}, "dissociation_energy_of_Zr(OH)3⁻_into_these_in_ωB97M-V_eV": 4.26}, {"ion pair": "e⁻ + Zr(OH)3 → Zr(OH)2⁺ + OH⁻ + e⁻", "eV": {"ωB97M-V": 10.09, "PBE0-D3(BJ)": 10.09, "r²SCAN-D4": 10.08, "B2GP-PLYP-D3(BJ)": 10.13, "CCSD(T)": 10.16}, "agreement": "They agree on its sign, and span 0.08 eV (1% of ωB97M-V's).", "of_which_eV": {"zero-point": -0.07, "spin–orbit": 0.0}}]}], "notes": ["In ωB97M-V the lowest dissociative ionisation here is e⁻ + Zr(OH)3 → Zr(OH)2⁺ + OH + 2 e⁻, at 11.79 eV. It's the lowest in the other methods too.", "In ωB97M-V the lowest dissociative attachment here is e⁻ + Zr(OH)3 → Zr(OH)2 + OH⁻, at 4.04 eV. It's the lowest in the other methods too."]}, "structures": [{"species": "Zr(OH)3", "spin": "doublet", "⟨S²⟩_in_ωB97M-V": 0.75, "in_ωB97X-D3(BJ)": {"parts": [{"part": "Zr", "count": 1, "Hirshfeld_charge_e": 0.68, "Hirshfeld_spin": 0.96}, {"part": "OH", "count": 3, "distances_Å": {"Zr–O": 1.936}, "Hirshfeld_charge_e": -0.23, "Hirshfeld_spin": 0.01}], "angles_degrees": {"O–Zr–O": [120]}, "zero_point_energy_eV": 1.009, "harmonic_wavenumbers_cm⁻¹": "66 134 156 158 260 266 362 364 381 680 697 697 4018 4019 4021", "atoms_Å": "Zr 0.000 0.000 0.000; O -0.278 -1.067 1.591; H -0.415 -1.593 2.373; O 1.190 -0.631 -1.390; H 1.776 -0.939 -2.075; O -0.911 1.696 -0.200; H -1.360 2.530 -0.296"}}, {"species": "Zr(OH)3⁺", "spin": "singlet", "starts_relaxed": {"by the learned potential": 32, "by DFT": 6}, "in_ωB97X-D3(BJ)": {"parts": [{"part": "Zr", "count": 1, "Hirshfeld_charge_e": 1.3}, {"part": "OH", "count": 3, "distances_Å": {"Zr–O": 1.873}, "Hirshfeld_charge_e": -0.1}], "angles_degrees": {"O–Zr–O": [114]}, "zero_point_energy_eV": 1.063, "harmonic_wavenumbers_cm⁻¹": "112 185 187 255 369 371 498 502 543 796 796 804 3907 3907 3918", "atoms_Å": "Zr 0.000 0.000 0.000; O 0.141 -0.814 1.681; H 0.348 -1.126 2.566; O 1.434 -0.371 -1.147; H 2.262 -0.471 -1.623; O -0.461 1.814 0.073; H -0.545 2.764 0.185"}}, {"species": "Zr(OH)3⁻", "spin": "singlet", "spins_relaxed": ["singlet", "triplet"], "starts_relaxed": {"by the learned potential": 56, "by DFT": 14}, "in_ωB97X-D3(BJ)": {"parts": [{"part": "Zr", "count": 1, "Hirshfeld_charge_e": 0.02}, {"part": "OH", "count": 1, "distances_Å": {"Zr–O": 1.989}, "Hirshfeld_charge_e": -0.31}, {"part": "OH", "count": 2, "distances_Å": {"Zr–O": 1.996}, "Hirshfeld_charge_e": -0.36}], "angles_degrees": {"O–Zr–O": [117, 119, 120]}, "zero_point_energy_eV": 0.945, "harmonic_wavenumbers_cm⁻¹": "80 127 137 158 174 225 306 331 360 588 603 613 3757 3807 3985", "atoms_Å": "Zr 0.000 0.000 0.000; O -1.005 -1.687 0.314; H -1.874 -2.011 0.085; O -0.528 1.227 -1.483; H -1.005 2.002 -1.152; O 1.868 0.076 0.710; H 1.989 0.665 1.466"}}], "notes_on_the_results": {"doubts": ["The methods disagree on the spin of Zr(OH)2: the singlet is lower in ωB97M-V, by up to 0.05 eV. The relaxed Zr(OH)2 is taken as the triplet in every method."]}, "run_times": ["ωB97X-D3(BJ) relaxations of a neutral species, with its vibrations, and its single points in four functionals and with spin–orbit coupling, and its ions at that structure, its Hartree–Fock orbitals and its dipole in small fields, in PySCF, 3 runs (2 to 7 atoms): 21 to 592 s each on 4 vCPUs (AMD EPYC).", "CCSD(T) in a quadruple-zeta basis, in PySCF, 6 runs (7 atoms): 53 to 729 s each on 16 vCPUs (AMD EPYC).", "search over the ions' shapes, conformers and spins, with the learned potential OrbMol-v2, 2 runs (5 to 7 atoms): 32 to 44 s each on 4 vCPUs (AMD EPYC, Intel Xeon).", "ωB97X-D3(BJ) relaxations of a cation, with its vibrations, and its single points in four functionals and with spin–orbit coupling, in PySCF, 3 runs (2 to 7 atoms): 16 to 269 s each on 4 vCPUs (AMD EPYC).", "ωB97X-D3(BJ) relaxations of an anion, with its vibrations, and its single points in four functionals and with spin–orbit coupling, in PySCF, 3 runs (2 to 7 atoms): 16 to 953 s each on 4 vCPUs (AMD EPYC).", "CCSD(T) in a quadruple-zeta basis, in PySCF, 3 runs (5 atoms): 124 to 571 s each on 8 vCPUs (AMD EPYC).", "CCSD(T) in a quadruple-zeta basis, in PySCF, 3 runs (2 atoms): 8 s each on 4 vCPUs (AMD EPYC)."]}